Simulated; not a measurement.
{"formula": "CrRh4AuGa2", "space_group": "P4/mmm", "property": "plasma frequency and Fermi velocity", "method": {"name": "r²SCAN", "program": "The DFT code and BoltzTraP2 26.3.1", "known_error": "In our tests on 28 metals, its plasma frequencies missed the measured ones by 13% in the median and were mostly too high, most of all in the magnets Fe and FeSn, at 1.7 and 2.6 times the measured."}, "notes": ["BoltzTraP2 interpolated the bands from 1500 irreducible k-points. The sums over the Fermi surface are at 300 K, without spin–orbit coupling. The plasma frequency is Drude's, unscreened. All electrons are taken to have one mean free path λ, which isn't calculated. Correlations that make electrons heavier are left out.", "These are the figures of the magnetic order that is given, and can change much with that order.", "The remaining notes are on the crystal's structure and ground state.", "r²SCAN puts the magnetic metals Cr, Fe and Co too low in energy beside many of their compounds, so one that has been made can seem unstable, most of all where that element is among its competing phases.", "r²SCAN can give a metal moments that are too large, or that the real one lacks, and can choose the wrong order."], "structure": {"cell": {"a": 4.027, "c": 6.957}, "sites": [["Cr", "1a", 0, 0, 0], ["Rh", "4i", 0, 0.5, 0.2314], ["Au", "1d", 0.5, 0.5, 0.5], ["Ga", "1b", 0, 0, 0.5], ["Ga", "1c", 0.5, 0.5, 0]], "relaxed_in": "r²SCAN", "starting_structure": "a calculated one from the Open Quantum Materials Database"}, "values": {"plasma_frequency_eV": 3.13, "rms_fermi_velocity_1e5_m_per_s": 3.84, "resistivity_times_mean_free_path_1e-16_ohm_m2": 20.6, "lowest_plasma_frequency_eV": 2.23, "highest_plasma_frequency_eV": 3.49, "resistivity_times_mean_free_path_along_best_axis_1e-16_ohm_m2": 17.3, "resistivity_times_mean_free_path_along_worst_axis_1e-16_ohm_m2": 34.0}, "ground_state": {"method": "r²SCAN", "program": "dft", "energy_above_hull_meV_per_atom": 57, "magnetic_order": "antiferromagnetic"}, "notes_on_the_results": {"notes": ["The plasma frequency is 3.49 eV in the ab plane and 2.23 along c, with a root mean square of 3.13. On their own k-mesh, these sums have 0.36 states per eV and atom at the Fermi level.", "The resistivity times λ is 17.3 × 10⁻¹⁶ Ω m² in the ab plane and 34.0 along c, with a harmonic mean of 20.6."]}, "run_times": {"this_property": ["r²SCAN single point with band energies, 14 runs (16 atoms, 392 k-points, spin-polarised): from 28 s (bands at 45 k-points) to 81 s (bands at 306 k-points) on 16 vCPUs (AMD EPYC), summing to 15 min.", "BoltzTraP2, band interpolation and Boltzmann transport, 5 runs (16 atoms, 38 bands): from 6 s (45 irreducible k-points) to 39 s (1,500 irreducible k-points) on 4 vCPUs (AMD EPYC), summing to 71 s.", "Together these used 4.0 vCPU-hours."]}}